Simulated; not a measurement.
{"formula": "MgCdO2", "space_group": "R3m", "property": "point defect", "of": {"defect": "Mg on Cd's site"}, "method": {"name": "r²SCAN supercell at one k-point, searched from several starting structures in PBEsol, corrected for its size, and set against HSE06's band edges", "program": "VASP 6.6.1, with our DFT code for the band edges and the permittivity, and pydefect 0.10.1 for the correction"}, "notes": ["Charges from +2 to −2 were calculated, in a supercell of 64 atoms whose images lie 9.6 Å apart. There, at one mean-value k-point, away from Γ, VASP relaxed 17 defect structures with PBEsol, and then, with r²SCAN, the best at each charge that the defect held. A relaxation stops, often at its first step in the second functional, once it is predicted to gain under 4 meV more in the first or 8 meV in the second, and that gain is counted. One that runs out of steps may have up to 50 meV left. The size correction (after Kumagai and Oba) uses a static permittivity of 7.1 to 8.0 by axis.", "An electron that might trap itself beside it wasn't sought. Only the nearest neighbours are listed, so longer bonds may be left out.", "The remaining notes are on the crystal's structure and ground state.", "The gap of an oxide of Zn, Cd, In or tetravalent Sn in r²SCAN is often half the real one."], "caution": "Some of these results are doubtful; see the notes after them.", "values": {"stable_charges": null, "transition_levels": null, "formation_energy_with_fermi_level_at_valence_band_top_eV": null, "formation_energy_with_fermi_level_in_mid_gap_eV": null}, "structure": {"cell": {"a": 3.37, "c": 17.02}, "sites": [["Mg", "3a", 0, 0, 0], ["Cd", "3a", 0, 0, 0.4965], ["O", "3a", 0, 0, 0.3676], ["O", "3a", 0, 0, 0.8858]], "relaxed_in": "r²SCAN", "starting_structure": "a calculated one from the Alexandria database"}, "ground_state": {"method": "r²SCAN", "program": "our DFT code", "energy_above_hull_meV_per_atom": 153, "magnetic_order": "none"}, "notes_on_the_results": {"notes": ["The band edges are HSE06's, by our DFT code, 2.2 eV apart. Aligned by the mean electrostatic potential, HSE06's valence-band top lies 0.71 eV below r²SCAN's, and its conduction-band bottom 0.26 eV above r²SCAN's, whose gap is 1.20 eV with the supercell's settings. Unless it is said below, a deep level stays put while those edges move, so its depth changes by that edge's shift.", "The defect's levels aren't settled, since the search for a trapped hole found only one that has at most a quarter of its orbital on any one atom, and whose depth this method can't give.", "What follows is what came out all the same, and none of it is settled. The states that are counted give no level in the gap.", "At a charge of 0, it has 4 O at 1.95 to 2.04 Å, where Cd had 4 O at 2.17 to 2.19 Å.", "Formation energy, not settled: −0.17 eV with the Fermi level in mid-gap (−0.17 eV at the valence-band top and −0.17 eV at the conduction-band bottom), under the conditions of growth that favour the defect most, with chemical potentials, counted from the elements at 0 K, of −3.43 eV for Mg and 0.00 eV for Cd, in equilibrium with solid CdO from the Materials Project and solid MgO from the Materials Project. Where the energy is below zero, the defect would form until it had moved the Fermi level. These energies put the crystal 153 meV per atom above its competing phases of other formulas, so it is taken as level with them, which narrows the chemical potentials' range or fixes them.", "These further numbers aren't settled. At a charge of +1 the search for a trapped hole found one that is bound by 0.10 eV, but only 23% of it lies on its leading atom. The distortion that traps the hole costs 0.38 eV, so that its light would peak at 1.69 eV.", "The remaining notes are on the crystal's structure and ground state.", "Another structure of this formula, one from OQMD in space group R-3m, lies 95 meV per atom below the crystal."], "on_the_method": {"known_error": "This sort of defect wasn't checked systematically, but donors' levels deeper than 0.1 eV were 0.4 eV from measured ones on average, and anion vacancies' 0.6 eV; formation energies were 0.5 eV off for Schottky and Frenkel pairs, nearly all in halides, and a like calculation of neutral oxygen vacancies was 0.8 eV off."}}, "run_times": {"this_property": ["Our DFT code, r²SCAN single point (4 atoms, 196 k-points): 5 s on 4 vCPUs (Intel Xeon).", "Our DFT code, HSE06 single point (4 atoms, 256 k-points): 11 s on 16 vCPUs (Intel Xeon).", "Our DFT code, r²SCAN single point with band energies (4 atoms, 432 k-points, bands at 4 k-points): 5 s on 4 vCPUs (Intel Xeon).", "Our DFT code, r²SCAN DFPT Γ-point phonons, permittivity and Born charges with their ground state (4 atoms, 500 k-points, further k-points of its own for the field's response): 18 s on 16 vCPUs (Intel Xeon).", "pydefect, finite-size charge corrections, 16 runs: 2 to 4 s each on 4 vCPUs, summing to 48 s.", "Its runs, timed or not, include those on the perfect crystal, and any on an element, but not those behind its hull of competing phases."]}}